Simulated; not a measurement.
{"series": "The (41-53) twin boundary in hcp crystals", "what_changes": "the crystal", "about": "These values are gathered from the members' own records, and the series may have further members that aren't given here. A pair of members is compared in the methods that have both. The methods disagree on it if two put it in opposite orders, each by more than any stated margin, and it's otherwise too close to tell if one is within that margin. Signs are counted likewise. A percentage is null where the mean size is within the margin. Agreement between methods doesn't show that they're right.", "quantities": [{"quantity": "the boundary's energy, in J/m²", "methods_and_checks": [{"for": ["Co"], "about": "DFT at 0 K in the DFT code, on the lowest form that a search with potentials found, but for any that was set aside. The parted faces keep the boundary's repeat, with no larger reconstruction, and may keep part of the boundary. This sort missed its lab check, of clean boundaries in metals. The median of three of our higher-energy boundaries stood for a polycrystal. The energies were measured hot, and ours are at 0 K. Works of separation are unchecked."}, {"for": ["Ru"], "about": "DFT at 0 K in the DFT code, on the lowest form that a search with potentials found, but for any that was set aside. r²SCAN relaxed it, and PBEsol and RPBE are single points, scaled to their own bulk volumes. The parted faces keep the boundary's repeat, with no larger reconstruction, and may keep part of the boundary. This sort missed its lab check, of clean boundaries in metals. The median of three of our higher-energy boundaries stood for a polycrystal. The energies were measured hot, and ours are at 0 K. Works of separation are unchecked."}], "members": [{"member": "Co"}, {"member": "Ru", "r²SCAN": 2.193, "PBEsol": 2.346, "RPBE": 2.004}]}, {"quantity": "the work of separation, in J/m²", "methods_and_checks": [{"for": ["Co"], "about": "DFT at 0 K in the DFT code, on the lowest form that a search with potentials found, but for any that was set aside. The parted faces keep the boundary's repeat, with no larger reconstruction, and may keep part of the boundary. This sort missed its lab check, of clean boundaries in metals. The median of three of our higher-energy boundaries stood for a polycrystal. The energies were measured hot, and ours are at 0 K. Works of separation are unchecked."}, {"for": ["Ru"], "about": "DFT at 0 K in the DFT code, on the lowest form that a search with potentials found, but for any that was set aside. r²SCAN relaxed it, and PBEsol and RPBE are single points, scaled to their own bulk volumes. The parted faces keep the boundary's repeat, with no larger reconstruction, and may keep part of the boundary. This sort missed its lab check, of clean boundaries in metals. The median of three of our higher-energy boundaries stood for a polycrystal. The energies were measured hot, and ours are at 0 K. Works of separation are unchecked."}], "members": [{"member": "Co"}, {"member": "Ru", "r²SCAN": 4.65, "PBEsol": 4.97, "RPBE": 3.85}]}, {"quantity": "the excess volume, in Å³/Å²", "methods_and_checks": [{"for": ["Co"], "about": "DFT at 0 K in the DFT code, on the lowest form that a search with potentials found, but for any that was set aside. The parted faces keep the boundary's repeat, with no larger reconstruction, and may keep part of the boundary. This sort missed its lab check, of clean boundaries in metals. The median of three of our higher-energy boundaries stood for a polycrystal. The energies were measured hot, and ours are at 0 K. Works of separation are unchecked."}, {"for": ["Ru"], "about": "DFT at 0 K in the DFT code, on the lowest form that a search with potentials found, but for any that was set aside. r²SCAN relaxed it, and PBEsol and RPBE are single points, scaled to their own bulk volumes. The parted faces keep the boundary's repeat, with no larger reconstruction, and may keep part of the boundary. This sort missed its lab check, of clean boundaries in metals. The median of three of our higher-energy boundaries stood for a polycrystal. The energies were measured hot, and ours are at 0 K. Works of separation are unchecked."}], "members": [{"member": "Co"}, {"member": "Ru", "r²SCAN": 0.33}]}]}